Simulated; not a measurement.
{"fragment": "CH3NH2", "formula": "CH5N", "face": "Cu(111)", "about": "Part of a network of reactions for the thermal atomic layer deposition of Cu on itself. The slab was cut from the crystal at rev-vdW-DF2's lattice (a = 3.608 Å), and is 6.2 Å thick, with its lowest 50% of atoms held. In rev-vdW-DF2's tests of this slab with Cl, CO and an adatom, a finer k-mesh than the energies' moved an energy of adsorption by up to 0.02 eV (1.4%), a wider cell (where the site was the same) by 0.03 eV (2.2%), and more held layers by 0.04 eV (3.0%), where the percentages are of those energies' mean size.", "method": "Plane-wave PAW DFT. rev-vdW-DF2 made the structures and vibrations, from starts that learned potentials proposed, and r²SCAN+rVV10, optB88-vdW and RPBE are single points on those structures. optB88-vdW is close kin to rev-vdW-DF2, so their agreement shows little, and RPBE has no dispersion, so it binds large fragments too weakly. A star marks what is adsorbed. Each fragment is alone in its cell on a clean face, where a film that grows is crowded and rough. Energies are electronic, with no zero-point energy unless they say so. The slab is Cu64, with its lowest 32 atoms held, in a cell of 0.90 nm² by 22.5 Å, with a dipole correction. Its k-mesh is 2×2 shifted for structures and 4×4 shifted for energies, which are extrapolated from a Gaussian smearing of 0.2 eV. Each energy had a search for lower electronic states. rev-vdW-DF2's also tested for a magnet, and the other methods have spin only where it found one. Free molecules and solids were relaxed in rev-vdW-DF2 too, in cells and meshes of their own, and each method has one cutoff for them and the slab. Atoms count as bonded within 1.22 times the sum of their covalent radii plus 0.1 Å, and hollows of different stacking aren't told apart. Wavenumbers are with the slab held still, so by the reduced mass the stretch of a bond to one of its atoms is too low, by up to about half where that atom is much the lighter.", "search": "The learned potential PET-MAD relaxed 40 starts, which were made by docking it at random sites. It then tried 16 changes to the lowest. Another learned potential relaxed 96 more starts. DFT relaxed 2 of the proposed structures.", "known_errors": ["Against 9 binding energies of H, O and small molecules on Ru, Rh and Ir, derived from measurements, the mean absolute error was 0.33 eV (29% of the mean size) in rev-vdW-DF2, 0.49 (43%) in r²SCAN+rVV10, 0.33 (29%) in optB88-vdW and 0.29 (25%) in RPBE. In rev-vdW-DF2, all of them were too strong. RPBE's error is mostly that of NH₃ and two alkanes, which it binds too weakly or not at all. In rev-vdW-DF2, 7 differences between them of over 0.2 eV (0.61 on average) were 25% off, and 100% had the right sign. So rev-vdW-DF2 missed our pass mark (0.2 eV and 25%, with differences under 50% off and 85% right in sign). Trends between faces are barely tested. No measured case had a halogen, a precursor or a large ligand, or was on Mo or a compound.", "A random 75 early fragments were searched again, about three times as hard and from another seed. In rev-vdW-DF2 that found a state over 0.1 eV lower (3% of a mean formation energy) in 6 of them, by at most 0.8 eV. The larger ones among them had had about 50 to 65 starts on PET-MAD, where later ones have 112."], "adsorption_energy_eV": {"reaction": "CH3NH2(g) → CH3NH2*", "rev-vdW-DF2": -0.83, "r²SCAN+rVV10": -1.0, "optB88-vdW": -0.86, "RPBE": -0.2, "range": "0.80 eV, 111% of their mean size (0.17 eV without RPBE)", "signs": "agree"}, "formation_energy_eV": {"reaction": "CH4(g) + NH3(g) → CH3NH2* + H2(g)", "rev-vdW-DF2": 0.21, "r²SCAN+rVV10": 0.14, "optB88-vdW": 0.17, "RPBE": 0.96, "range": "0.82 eV, 222% of their mean size (0.07 eV without RPBE)", "signs": "agree"}, "desorption": {"about": "Whole, by detailed balance with an ideal gas, assuming that every collision sticks with no barrier, on 15 sites a nm². It may react sooner. The adsorbate's atoms vibrate harmonically on a rigid slab, with imaginary modes and those under 50 cm⁻¹ raised to that, which understates the entropy of what is loosely bound.", "°C": [200, 300, 400], "rev-vdW-DF2_zero_point_change_on_adsorbing_eV": 0.07, "free_energy_of_adsorption_at_10_Pa_eV": {"rev-vdW-DF2": [0.39, 0.63, 0.86], "r²SCAN+rVV10": [0.22, 0.46, 0.69], "optB88-vdW": [0.36, 0.6, 0.83]}, "log10_rate_constant_per_s": {"rev-vdW-DF2": [8.3, 9.6, 10.5], "r²SCAN+rVV10": [6.5, 8.1, 9.2], "optB88-vdW": [8.0, 9.4, 10.3], "range": [1.8, 1.5, 1.3]}, "unbound_at_this_structure_or_too_weakly_bound_for_a_rate_in": ["RPBE"]}, "in_rev-vdW-DF2": {"bonded": "N to 1 Cu", "bonds_to_the_slab_Å": {"N5–Cu(s)": [2.11]}, "own_bonds_Å": {"C1–H2": 1.1, "C1–H3": 1.1, "C1–H4": 1.1, "C1–N5": 1.48, "N5–H6": 1.03, "N5–H7": 1.03}, "bader_charge_e": 0.1, "bader_charges_e": {"C1": 0.31, "H2": 0.0, "H3": 0.02, "H4": 0.03, "N5": -0.98, "H6": 0.36, "H7": 0.36}, "work_function_eV": {"clean": 5.02, "with_it": 3.97}, "d_band_centre_of_the_bonded_atoms_when_clean_eV": -2.44, "largest_move_of_a_slab_atom_Å": 0.17, "wavenumbers_cm-1": "35 74 84 171 214 293 516 958 965 1001 1165 1292 1402 1439 1451 1583 2931 3005 3024 3338 3406", "structure_Å": "C1 0.00 0.00 3.06; H2 -0.15 0.12 4.14; H3 -0.14 -1.05 2.78; H4 1.03 0.28 2.81; N5 -0.93 0.84 2.27; H6 -1.90 0.60 2.50; H7 -0.81 1.83 2.51; Cu(s) -0.83 0.76 0.17"}, "run_times": ["a search for a fragment's poses with the learned potential PET-MAD (71 atoms): 145 s on 16 vCPUs (AMD EPYC).", "relaxations with a learned potential, and not DFT (71 atoms): 9 s on one shared H100.", "rev-vdW-DF2 relaxation of a slab, 3 runs (64 to 71 atoms): 33 to 137 s each on 16 vCPUs (AMD EPYC).", "rev-vdW-DF2 single point on a slab, with a search for lower electronic states, 3 runs (64 to 71 atoms): 61 to 340 s each on 16 vCPUs (AMD EPYC, Intel Xeon).", "r²SCAN+rVV10 single point on a slab, with a search for lower electronic states, 2 runs (64 to 71 atoms): 156 to 164 s each on 16 vCPUs (AMD EPYC).", "optB88-vdW single point on a slab, with a search for lower electronic states, 2 runs (64 to 71 atoms): 51 to 130 s each on 16 vCPUs (AMD EPYC, Intel Xeon).", "RPBE single point on a slab, with a search for lower electronic states, 2 runs (64 to 71 atoms): 42 to 53 s each on 16 vCPUs (AMD EPYC).", "rev-vdW-DF2 force constants of an adsorbate by finite differences in the DFT code, 2 runs (71 atoms): 320 to 457 s each on 16 vCPUs (AMD EPYC, Intel Xeon)."]}